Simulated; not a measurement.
{"formula": "Na2CdGeS4", "space_group": "I-4", "property": "electric field gradients and quadrupole couplings", "method": {"name": "r²SCAN+rVV10", "program": "dft", "known_error": "In our tests on 74 crystals, 83 quadrupole couplings of various elements lay typically 10% from the measured ones, and within 25% four times in five, though small ones can be far off."}, "notes": ["The gradients are for atoms at rest. Vzz is the tensor's principal value of largest size. A coupling is the size of eQVzz/h, for the isotope's tabulated quadrupole moment Q (Stone, IAEA, INDC(NDS)-0833, 2021). A site's number counts its element's sites in the structure's order.", "The remaining notes are on the crystal's structure and ground state.", "The gap in r²SCAN+rVV10 is typically 20 to 30% too narrow, by our tests."], "structure": {"cell": {"a": 6.464, "c": 9.26}, "sites": [["Na", "2a", 0, 0, 0], ["Na", "2c", 0, 0.5, 0.25], ["Cd", "2b", 0, 0, 0.5], ["Ge", "2d", 0, 0.5, 0.75], ["S", "8g", 0.1983, 0.2817, 0.6277]], "relaxed_in": "r²SCAN+rVV10", "starting_structure": "a calculated one, made by putting other elements into a structure from the Materials Project or the Crystallography Open Database and relaxing it with the learned potential PET-OMat"}, "values": {"sites": {"Na1": {"Vzz_1e21_V_per_m2": 0.99, "asymmetry": 0.01, "Vzz_axis": "along c", "isotope": "23Na", "quadrupole_coupling_size_MHz": 2.49, "highest_NQR_line_MHz": 1.24}, "Na2": {"Vzz_1e21_V_per_m2": 1.06, "asymmetry": 0.0, "Vzz_axis": "along c", "isotope": "23Na", "quadrupole_coupling_size_MHz": 2.66, "highest_NQR_line_MHz": 1.33}, "Cd": {"Vzz_1e21_V_per_m2": 6.09, "asymmetry": 0.01}, "Ge": {"Vzz_1e21_V_per_m2": 3.15, "asymmetry": 0.0, "isotope": "73Ge", "quadrupole_coupling_size_MHz": 14.9, "highest_NQR_line_MHz": 2.49}, "S": {"Vzz_1e21_V_per_m2": 13.8, "asymmetry": 0.46, "isotope": "33S", "quadrupole_coupling_size_MHz": 23.2, "highest_NQR_line_MHz": 12.0}}}, "ground_state": {"method": "r²SCAN+rVV10", "program": "dft", "energy_above_hull_meV_per_atom": 20, "magnetic_order": "none"}, "notes_on_the_results": {"notes": ["The remaining notes are on the crystal's structure and ground state.", "The crystal's relaxation began in space group C2 with 8 atoms in the primitive cell, and ended within 0.03 Å of the higher symmetry of space group I-4."]}, "run_times": {"this_property": ["r²SCAN+rVV10 single point with electric field gradients (8 atoms, 192 k-points): 21 s on 4 vCPUs (Intel Xeon)."]}}